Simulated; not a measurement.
{"formula": "RhPd2Pt5", "space_group": "Fmmm", "property": "electric field gradients and quadrupole couplings", "method": {"name": "r²SCAN", "program": "our DFT code", "known_error": "These runs use our DFT code's usual PAW data, as the ground state did."}, "notes": ["The gradients are for atoms at rest. Vzz is the tensor's principal value of largest size. A coupling is the size of eQVzz/h, for the isotope's tabulated quadrupole moment Q (Stone, IAEA, INDC(NDS)-0833, 2021). A site's number counts its element's sites in the structure's order.", "Spin–orbit coupling is left out, which can move the gradients at and beside Pt. In our tests it moved some heavy elements' by next to nothing, and Bi's in Bi₂Se₃ by over half.", "The gradients are those of the magnetic state, whose order, uneven filling of the orbitals or slight distortion can give a site a gradient or an asymmetry that the structure's symmetry forbids. Where it makes a site's atoms differ, the largest is given. An NQR line leaves out the hyperfine field of that order, which would split it.", "The remaining notes are on the crystal's structure and ground state.", "The magnetic orders were compared without spin–orbit coupling, which is strong on Rh, and can change which is lowest.", "r²SCAN can give a metal moments that are too large, or that the real one lacks, and can choose the wrong order."], "caution": "Some of these results are doubtful; see the notes after them.", "values": {"sites": {"Rh": {"Vzz_1e21_V_per_m2": -1.2, "asymmetry": 0.73}, "Pd": {"Vzz_1e21_V_per_m2": 1.09, "asymmetry": 0.57, "isotope": "105Pd", "quadrupole_coupling_size_MHz": 17.4, "highest_NQR_line_MHz": 4.95}, "Pt1": {"Vzz_1e21_V_per_m2": -2.84, "asymmetry": 0.01, "Vzz_axis": "along c (towards a neighbouring Pd)"}, "Pt2": {"Vzz_1e21_V_per_m2": -0.56, "asymmetry": 0.45, "Vzz_axis": "at 90° to its shortest bond (to Pt)"}}}, "structure": {"cell": {"a": 5.536, "b": 7.864, "c": 11.076}, "sites": [["Rh", "4a", 0, 0, 0], ["Pd", "8i", 0, 0, 0.2491], ["Pt", "4b", 0, 0, 0.5], ["Pt", "16j", 0.25, 0.25, 0.124]], "relaxed_in": "r²SCAN", "starting_structure": "a calculated one from the Alexandria database"}, "ground_state": {"method": "r²SCAN", "program": "our DFT code", "energy_above_hull_meV_per_atom": 6, "magnetic_order": "ferromagnetic"}, "notes_on_the_results": {"notes": ["At Pt2, a coarser mesh of k-points changes the gradient by 13%.", "By Löwdin's projections in our DFT code, Pt1's d orbitals hold 8.91 electrons, and dxy + dx²−y² − (dxz + dyz)/2 − dz² is −0.07, with z along the axis of Vzz; Pt2's d orbitals hold 8.93 electrons, and dxy + dx²−y² − (dxz + dyz)/2 − dz² is 0.00, with z along the axis of Vzz. These counts move charge from anions to cations, so they compare only between sites with like neighbours, and to about 0.03 electron. A positive imbalance makes Vzz more positive, but uneven p orbitals, which aren't counted, often outweigh it.", "The gradient at Pd, Pt1 and Pt2 is what is left of large parts that cancel. In our repeats of gradients over 0.3 × 10²¹ V/m² that passed our other checks, our DFT code's and VASP's sizes differed by over a quarter at 3 of 36 sites of Pd.", "At Rh and Pd, a coarser mesh of k-points may change the gradient by up to a quarter, or by 0.04 × 10²¹ V/m² where it is small.", "We haven't compared a gradient at Pt1 and Pt2 with measurement, so the known error doesn't cover it."]}, "run_times": {"this_property": ["Our DFT code, r²SCAN single point with electric field gradients (8 atoms, 3,456 k-points, spin-polarised): 68 s on 16 vCPUs (Intel Xeon).", "Our DFT code, r²SCAN single point with electric field gradients on a coarser k-mesh as a check (8 atoms, 1,536 k-points, spin-polarised): 79 s on 16 vCPUs (Intel Xeon).", "Our DFT code, r²SCAN single point (8 atoms, 800 k-points, spin-polarised): 47 s on 16 vCPUs (AMD EPYC).", "Together these used 52 vCPU-minutes."]}}